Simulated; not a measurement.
{"step": "RuOF4* → RuOF3* + F*", "covered_by": "CO*, 8 in the cell, or 7.9 a nm²", "face": "Ru(0001)", "about": "Part of a network of reactions for the thermal atomic layer deposition of Ru on itself. The slab was cut from the crystal at rev-vdW-DF2's lattice (a = 2.711, c = 4.276 Å), and is 6.4 Å thick, with its lowest 50% of atoms held. In rev-vdW-DF2's tests of this slab with Cl, CO and an adatom, a finer k-mesh than the energies' moved an energy of adsorption by up to 0.01 eV (0.5%), a wider cell (where the site was the same) by 0.01 eV (0.6%), and more held layers by 0.07 eV (3.3%), where the percentages are of those energies' mean size.", "method": "Plane-wave PAW DFT in our DFT code. rev-vdW-DF2 made the structures and vibrations, from starts that learned potentials proposed, and r²SCAN+rVV10, optB88-vdW and RPBE are single points on those structures. optB88-vdW is close kin to rev-vdW-DF2, so their agreement shows little. RPBE has no dispersion, so it binds large fragments too weakly, to the slab and to each other. A star marks what is adsorbed. Energies are electronic, with no zero-point energy unless they say so. PET-MAD ran with D3 dispersion. The slab is Ru64, with its lowest 32 atoms held, in a cell of 1.02 nm² by 22.5 Å, with a dipole correction. Its k-mesh is 2×2 shifted for structures and 3×3 shifted for energies, which are extrapolated from a Gaussian smearing of 0.2 eV. Each energy had a search for lower electronic states. rev-vdW-DF2's also tested for a magnet, and the other methods have spin only where it found one. In a bond or a structure the slab's atoms are marked (s) and the layer's (l), and z is from the slab's highest atom under the layer alone. Atoms count as bonded within 1.22 times the sum of their covalent radii plus 0.1 Å, and hollows of different stacking aren't told apart. Wavenumbers are with the slab held still, so by the reduced mass the stretch of a bond to one of its atoms is too low, by up to about half where that atom is much the lighter. The layer is held still too, so the stretch of a heavy atom's bond to one of its light atoms can be several times too low. The layer's copies are spectators, and whatever the equation names is added to them. Every structure has that same count, which stay whole on the slab but are arranged anew, and its energy is taken against the layer alone, as its own search arranged it, which needn't be the lowest way. What is added can squeeze the spectators into the rest of a small cell, which can cost more than on a wide face at this coverage. Only a metal atom that is added, bare or in a complex, may bond to spectators, and not if one of its ligands is their like. Any other bond to one counts as another species, and so as another step. Whether such a layer would form, or last at a process's temperature, isn't tested here. Each reactant and product is at its lowest found, in a cell of its own with the whole layer. But RuOF4* was sought by landing the free molecule, so a lower form may lie behind a barrier. A path may pass through such a form, and the values still count from the given one.", "the_layer_alone_in_rev-vdW-DF2": {"copies_by_their_bonds": {"C to 1 Ru": 8}}, "search": "The learned potential PET-MAD began 18 scans and 40 guesses with the bonds half made, tried tops in 64 further arrangements of the spectators, and refined the lowest. DFT tried 3 of its lowest paths, and a lower one may exist. Moves between sites, of the spectators too, are taken to be faster than the step.", "known_errors": ["Against 15 barriers of small molecules on Ru, Rh, Ir and NiAl, derived from measurements (three are those of functionals that match molecular beams, one of them RPBE), the mean absolute error was 0.41 eV (46% of the mean size) in rev-vdW-DF2, 0.50 (55%) in r²SCAN+rVV10, 0.35 (39%) in optB88-vdW and 0.16 (18%) in RPBE. On average rev-vdW-DF2 put the 7 from the gas 0.56 eV (77%) too low, the 5 splittings on the surface 0.29 eV (31%) too low and the 3 recombinations 0.28 eV (22%) too high. In rev-vdW-DF2, 29 differences between them of over 0.2 eV (0.87 on average) were 58% off, and 86% had the right sign. So rev-vdW-DF2 missed our pass mark (0.2 eV and 25%, with differences under 50% off and 85% right in sign). RPBE met it. Trends between faces are barely tested. No measured case had a halogen, a precursor or a large ligand, or was on Mo or a silicide.", "In all 26 whole reactions that were checked against tabulated enthalpies (of metal halides, carbonyls and RuO₄), all four methods put the way from the gaseous precursor to the film too far uphill, by a mean 1.6 to 1.9 eV a molecule (47% to 57% of the mean size). Their spread doesn't show this error, and how it's shared among the steps is unknown.", "That check is of clean faces. Among spectators only two values were checked, water's binding among O on Ru and CO's barrier to burning among O on Rh (with 0.44 of a layer, against the measured 0.5), and the mean absolute error was 0.18 eV (20% of the mean size) in rev-vdW-DF2, 0.33 (37%) in r²SCAN+rVV10, 0.18 (21%) in optB88-vdW and 0.27 (30%) in RPBE. These are too few for a pass.", "A lower arrangement may exist. A fragment that is no step's reactant has seldom had such a start.", "Of 161 random states and tops on covered faces, a search twice as long from another seed found one lower by over 0.1 eV for 29 (18%), by 1.12 eV at most, and only a higher one for 25. It found one for 1 of the 2 that had none.", "In 14 random cases with no spin in the narrower cells, VASP's r²SCAN+rVV10 gave the saddles' heights over their two ends within 0.008 eV of this program's on average (1.0% of their mean size), and 0.04 eV at worst."], "outcome": "The top is a saddle that was converged on DFT's forces, with a negative curvature along its mode. DFT relaxations from its two sides gave the structures before and after it. Those could stop at 0.05 eV/Å, so either may be a shelf and no true minimum.", "top_above_the_reactants_eV": {"covered": {"rev-vdW-DF2": 0.29, "r²SCAN+rVV10": 0.44, "optB88-vdW": 0.35, "RPBE": 0.37, "range": "0.15 eV, 41% of their mean size (0.15 eV without RPBE)"}, "clean": {"rev-vdW-DF2": 0.25, "r²SCAN+rVV10": 0.31, "optB88-vdW": 0.24, "RPBE": 0.14}}, "top_above_the_free_molecule_eV": {"covered": {"rev-vdW-DF2": -3.61, "r²SCAN+rVV10": -4.24, "optB88-vdW": -3.52, "RPBE": -0.72, "range": "3.52 eV, 116% of their mean size (0.72 eV without RPBE)", "signs": "agree"}, "clean": {"rev-vdW-DF2": -4.36, "r²SCAN+rVV10": -5.1, "optB88-vdW": -4.45, "RPBE": -2.84}}, "rise_of_the_top_from_the_clean_face_eV": {"rev-vdW-DF2": 0.75, "r²SCAN+rVV10": 0.86, "optB88-vdW": 0.93, "RPBE": 2.13, "range": "1.38 eV, 118% of their mean size (0.18 eV without RPBE)", "signs": "agree"}, "entrance": "PET-MAD pressed the molecule through the layer onto the slab and lifted it off in several ways, and DFT relaxed only the highest point of the lowest one or two, with the height of its centre held and springs that keep its bonds from stretching far, which can raise it. A point whose layer then moved by over 0.8 Å is passed over, so the easiest way in may be lower. It lay 5.1 Å from the slab, and at -0.16 eV against the free molecule in rev-vdW-DF2. So no clear barrier over the gas was seen, but the potential may hide one further in. The layer moved by up to 0.3 Å in that relaxation, so a point further in may lie higher.", "rates": {"about": "By transition-state theory, at kT/h over the highest in free energy of the top and the two sides, with no tunnelling, diffusion or count of equivalent paths. Where two fragments meet, a constant is per site, and is to be multiplied by both coverages. The adsorbate's atoms vibrate harmonically on a rigid slab, with imaginary modes and those under 50 cm⁻¹ raised to that, which understates the entropy of what is loosely bound. They leave out the layer's own vibrations and the entropy of its arrangements. The products apart have no energy here, so no rise to them is counted.", "°C": [200, 300, 400], "forward": {"rev-vdW-DF2_zero_point_change_to_the_top_eV": -0.03, "rev-vdW-DF2_prefactor_over_the_top_at_300_°C_per_s": "1.6e+13", "log10_rate_constant_per_s": {"rev-vdW-DF2": [10.4, 10.9, 11.3], "r²SCAN+rVV10": [8.8, 9.6, 10.2], "optB88-vdW": [9.7, 10.4, 10.8], "RPBE": [9.5, 10.2, 10.7], "range": [1.6, 1.3, 1.1], "range_without_RPBE": [1.6, 1.3, 1.1]}}, "from_the_gas": {"about": "Of an ideal gas that is trapped at every collision, and then either leaves or takes this step, on 15 sites a nm². It assumes a free way to where the path begins, which may be a ready hole in the layer, so the real chance may be orders of magnitude lower.", "collisions_per_site_and_s_at_10_Pa": [5800.0, 5300.0, 4900.0], "log10_chance_per_collision_if_the_way_in_is_free": {"rev-vdW-DF2": [0.0, 0.0, 0.0], "r²SCAN+rVV10": [0.0, 0.0, 0.0], "optB88-vdW": [0.0, 0.0, 0.0], "RPBE": [0.0, 0.0, -0.1], "range": [0.0, 0.0, 0.1], "range_without_RPBE": [0.0, 0.0, 0.0]}}}, "in_rev-vdW-DF2": {"apart": {"RuOF4*": "Ru to 3 Ru; F to 1 Ru (×3); O to 3 Ru"}, "along_the_path": {"before": {"eV_against_the_top_on_the_structures_mesh": -0.23, "parting_Ru1–F2_Å": 2.02, "bonded": "Ru to 3 Ru; F to 1 Ru (×3); O to 2 Ru"}, "top": {"eV_against_the_top_on_the_structures_mesh": 0.0, "parting_Ru1–F2_Å": 2.48, "bonded": "Ru to 3 Ru; F to 2 Ru; F to 1 Ru (×2); O to 2 Ru"}, "after": {"eV_against_the_top_on_the_structures_mesh": -0.21, "parting_Ru1–F2_Å": 3.36, "bonded": "Ru to 3 Ru; F to 2 Ru; F to 1 Ru (×2); O to 2 Ru"}}, "at_the_top": {"bonds_to_the_slab_Å": {"Ru1–Ru(s)": [2.58, 2.58, 2.66], "F2–Ru(s)": [2.19, 2.35], "F3–Ru(s)": [2.19], "F5–Ru(s)": [2.11], "O6–Ru(s)": [1.97, 2.29]}, "own_bonds_Å": {"Ru1–F3": 2.06, "Ru1–F4": 1.87, "Ru1–F5": 1.98, "Ru1–O6": 1.93}, "bader_charge_e": -1.72, "bader_charges_e": {"Ru1": 1.39, "F2": -0.63, "F3": -0.62, "F4": -0.5, "F5": -0.57, "O6": -0.78}, "work_function_eV": {"the_layer_alone": 6.34, "with_it": 7.11}, "wavenumbers_cm-1": "108i 87 92 114 133 157 174 188 227 271 304 319 337 407 454 518 543 623", "to_the_nearest_spectators_Å": ["F3–C(l) 2.73", "F3–C(l) 2.85", "F3–C(l) 2.86"], "structure_Å": "Ru1 0.00 0.00 1.93; F2 1.37 2.05 1.66; F3 -1.80 1.01 1.97; F4 0.11 0.44 3.75; F5 1.76 -0.89 2.03; O6 -0.81 -1.71 1.56; Ru(s) -1.25 -0.86 -0.15; Ru(s) 1.55 -0.81 -0.07; Ru(s) 0.17 1.57 -0.11; Ru(s) 2.88 1.58 -0.08; Ru(s) -2.51 1.50 -0.04; Ru(s) 0.14 -3.12 0.03; C(l) -3.84 -0.81 1.85; C(l) -1.19 3.79 1.86; C(l) -4.20 2.49 1.46"}}, "run_times": ["a search for a fragment's layers with the learned potential PET-MAD (104 atoms): 2,716 s on 16 vCPUs (AMD EPYC).", "anneals by molecular dynamics, and relaxations with a learned potential, and not DFT (80 atoms): 136 s on one shared H100.", "relaxations with a learned potential, and not DFT (80 atoms): 2 s on one shared H100.", "rev-vdW-DF2 relaxation of a slab in our DFT code, 4 runs (80 atoms): 74 to 128 s each on 16 vCPUs (AMD EPYC).", "rev-vdW-DF2 single point on a slab in our DFT code, with a search for lower electronic states, 3 runs (80 to 86 atoms): 24 to 274 s each on 16 vCPUs (AMD EPYC).", "a search for a fragment's poses with the learned potential PET-MAD (70 atoms): 624 s on 16 vCPUs (AMD EPYC).", "a search for a step's saddles with the learned potential PET-MAD, 2 runs (70 to 86 atoms): 890 to 1,006 s each on 16 vCPUs (AMD EPYC).", "a search for a fragment's poses among spectators with the learned potential PET-MAD (86 atoms): 661 s on 16 vCPUs (AMD EPYC).", "rev-vdW-DF2 search for a saddle and its ends in our DFT code, with the learned potential PET-MAD choosing the steps (86 atoms): 1,313 s on 16 vCPUs (Intel Xeon).", "r²SCAN+rVV10 single point on a slab in our DFT code, with a search for lower electronic states, 2 runs (80 to 86 atoms): 116 to 510 s each on 16 vCPUs (AMD EPYC, Intel Xeon).", "optB88-vdW single point on a slab in our DFT code, with a search for lower electronic states, 2 runs (80 to 86 atoms): 41 to 53 s each on 16 vCPUs (AMD EPYC).", "RPBE single point on a slab in our DFT code, with a search for lower electronic states, 2 runs (80 to 86 atoms): 36 to 38 s each on 16 vCPUs (AMD EPYC).", "rev-vdW-DF2 force constants of an adsorbate by finite differences in our DFT code (86 atoms): 493 s on 16 vCPUs (AMD EPYC)."]}